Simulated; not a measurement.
{"property": "core-level binding energies and their shifts (XPS)", "surface": "hydroxylated bixbyite In₂O₃(111), with 3.4 bridging OH per nm²", "species": "What this step leaves on the surface.", "step": "First ligand exchange, on hydroxylated bixbyite In₂O₃(111), with 3.4 bridging OH per nm²: WF₆ binds at O–H and loses F as HF", "equation": "O–H* + WF₆ → O–WF₅* + HF", "notation": "A star marks what is bound to the surface.", "molecules": ["WF₆, tungsten hexafluoride", "HF, hydrogen fluoride"], "structure_from": "r²SCAN+rVV10 in our DFT code relaxed it, after a search with a learned potential. In that functional the step's energy is -1.43 eV, where a negative one is downhill. That doesn't show that the step occurs, and the product may have lower forms.", "series": ["Core levels after a step on several surfaces: WF₆ binds at X–H and loses F as HF, changing the surface"], "slab": "The slab was cut from the bulk crystal, with 3 trilayers, of which the lowest is held. Water was split on it, at places that were sought with the learned potential PET-MAD and ranked in r²SCAN+rVV10. Its back has the same ending, which is held too. Here its cell has 78 O, 48 In, 11 H, W and 5 F in all, on 1.78 nm², which makes 0.56 of the added species per nm².", "definition": "A binding energy is the energy that takes one electron out of that atom's core shell, with the other electrons relaxed and the nuclei held, as in the main line of an X-ray photoelectron spectrum (XPS). It counts from the clean face's vacuum level, with the substrate's own lines held where they are on the clean face, as spectra are aligned in practice. A measured spectrum counts from the sample's Fermi level, and so lies several eV lower, so it's the distances between the lines here, the substrate's included, that compare with one. A shift is this line less the other, so that a positive one is a higher binding energy. Its initial-state part is the change in the depth of the shell's Kohn–Sham level without a hole, and its final-state part is the rest, which is negative where the hole is better screened. Satellites, multiplets and vibrations are left out.", "method": "Plane-wave PAW DFT in VASP 6.6.1, in r²SCAN, HSE06 and PBEsol, all on that one structure, with a cutoff of 450 eV, real-space projectors, Gaussian smearing of 0.05 eV, the Γ point, and the Coulomb kernel cut off across the vacuum. The PAW files are O, In_d, H, W_sv_GW and F. Each energy is the difference of two self-consistent total energies, with and without the hole (ΔSCF). The hole is spherical and has no spin, and the rest of the core is frozen. The runs have no spin. The electron leaves the slab. Our own classical correction turns the thin slab, with a hole in every cell, into a thick solid with one hole. It treats the hole as a charge in a layered dielectric (after Komsa and Pasquarello, Phys. Rev. Lett. 110, 095505, 2013), whose permittivity is the slab's own answer to a field in r²SCAN. With a hole the bands' fillings are held, with few or no empty bands, so VASP's warnings of too few bands and of their order are expected. The energy is minimised until a step gains under 3 meV, or for at most 16 steps (twice, if those still gain over 30), in PBEsol from the ground state's orbitals, and then in each other functional from the last one's. That aims at the state which grows out of the ground state, though where the hole pulls an empty level down, electrons can drift into it. Charges are Bader's, from critic2, and count the hole's own. They're only a rough guide to a shift, since a hole makes its atom's basin swell, and the border between two atoms of one element moves easily. So a species' gain of Bader electrons overstates what the hole draws from the slab, most of all where its atom is bonded to the surface. A bond here is a distance within about 0.4 Å of the sum of two covalent radii.", "scale": "The calculation gives only differences, so each functional is made to match one measured line of each element, which no shift depends on: W 4f7/2 at 31.4 eV from the Fermi level in tungsten (as given by the X-Ray Data Booklet), with HSE06 made to match r²SCAN on a smaller cell of it; F 1s at 694.31 eV in HF gas (as given by Beach, 1985); In 3d5/2 at 443.9 eV from the Fermi level in indium (as given by the X-Ray Data Booklet), with HSE06 made to match r²SCAN on InMe3 gas instead; O 1s at 539.9 eV in H2O gas (as given by Ozaki et al., 2016). ", "known_errors": "Our lab check was on OH, water and small molecules on oxides, half of them on TiO₂. r²SCAN missed 14 measured shifts between two lines of one element in one sample by 0.30 eV on average, or 11% of their mean size (HSE06 by 0.31 eV and PBEsol by 0.29 eV), and by 1.1 at most, and had the right sign in 14 of the 14 of 0.2 eV or more. It missed 4 distances between lines of unlike elements by 0.34 eV on average, or 0.16% (HSE06 by 0.26 eV and PBEsol by 0.53 eV), and by 0.5 at most. That met our own marks. It had no case like this one, with such a species on this sort of substrate, so these values' errors may be larger. A transition metal's own line in a compound is less sure: r²SCAN missed 6 measured shifts of Ti, Cr, Fe and Co between gases by 0.45 eV on average, or 18% (HSE06 by 0.30 eV). The scale of W and In is set in a metallic crystal, and carries over to other materials less well. On such scales r²SCAN's binding energies of gases were off from measurements by -0.1 to +0.1 eV for Sn, -1.2 to -0.3 eV for Ti, -1.1 to -0.3 eV for Cr, +0.3 to +0.4 eV for Fe and +0.2 to +0.9 eV for Co (at most 0.3%), and no other element was tested. A distance between such a line and another element's has that error too, and shifts between like compounds should be surer. On the molecules by which we chose the PAW files, r²SCAN's shifts differed on average from those of all-electron PySCF, whose whole core relaxes, by 0.07 eV for W (1%; 4 molecules; 0.03 eV in the final-state part alone), 0.03 eV for F (3%; 8 molecules; 0.01 eV in the final-state part alone), 0.04 eV for In (2%; 3 molecules; 0.08 eV in the final-state part alone) and 0.03 eV for O (2%; 8 molecules; 0.05 eV in the final-state part alone). In tests on a few insulators and semiconductors, a line moved by 0.03 eV on average and 0.16 at most with the holes twice as far apart, at the same coverage (21 holes, in PBEsol); by 0.03 eV on average and 0.10 at most with a thicker slab (9 holes, in PBEsol); by 0.01 eV on average and 0.08 at most with a finer k-mesh (15 holes, in PBEsol); by 0.03 eV on average and 0.13 at most with a cutoff of 600 eV and exact projectors (9 holes, in r²SCAN). Between our thin slabs of one compound, the distance of the substrate's own lines from each other varies by up to about 0.4 eV (0.7 in SrTiO₃). No shift of a surface species from a free molecule was checked against measurements, and such a one also has the error of the face's vacuum level. The lines are for this coverage, and include the field of the species in the other cells. In three PBEsol tests outside metals, a quarter of the coverage moved a line by 0.14 to 0.37 eV, or 14 to 27% of the species' change to the vacuum level. A line also depends on its structure: bonds 0.02 Å shorter moved one molecule's Hf 4f by 0.22 eV.", "doubts_on_the_structure": ["Each line's atom is described by its bonds in the structure that was used."], "substrate": {"about": "Its own lines are of a hole on one atom near the clean slab's middle, which is only 4 Å under its outermost atoms, moved by their initial-state shifts to the mean of that element's atoms there.", "binding_energy_eV": {"In 3d5/2": {"r²SCAN": 448.24, "HSE06": 448.26, "PBEsol": 448.19}, "O 1s": {"r²SCAN": 533.87, "HSE06": 533.83, "PBEsol": 534.06}}, "standard_deviation_of_those_atoms'_levels_in_r²SCAN_eV": {"In": 0.26, "O": 0.22}, "electronic_permittivity_in_the_slab's_middle_in_r²SCAN": 4.3, "change_of_the_vacuum_level_from_the_clean_face's_in_r²SCAN_eV": 0.72}, "lines": [{"line": "W 4f7/2", "atom": "W1", "which_is": "W in F5W, bonded to 5 F, and to O of the surface", "atoms_like_it_with_itself": 1, "bond_lengths_ang": {"F": [1.84, 1.84, 1.89, 1.92, 1.93], "surface O": [1.75]}, "height_over_the_clean_face's_outermost_heavy_atom_ang": 1.8, "doubt": "Its energy was slow to settle, probably as electrons drifted into a level that the hole pulls down. So every functional's value may include some or all of that transfer, and a measured line may be split, or lie higher. The functionals differ by over 1 eV, which is far more than usual.", "binding_energy_eV": {"r²SCAN": 41.17, "HSE06": 41.94, "PBEsol": 40.6}, "shifts": [{"from": "free WF6's W bonded to 6 F", "eV": {"r²SCAN": -4.7, "HSE06": -4.5, "PBEsol": -4.58}, "initial-state_part_in_r²SCAN_eV": -2.21, "final-state_part_in_r²SCAN_eV": -2.49}], "in_r²SCAN": {"bader_charge_without_and_with_the_hole_e": [3.3, 3.07], "species'_gain_of_bader_electrons_with_the_hole": 0.8, "correction_for_the_hole's_images_already_included_eV": 1.81}}, {"line": "F 1s", "atom": "F2", "which_is": "F in F5W, bonded to W, and to In of the surface", "atoms_like_it_with_itself": 2, "bond_lengths_ang": {"W": [1.92], "surface In": [2.33]}, "height_over_the_clean_face's_outermost_heavy_atom_ang": 0.8, "binding_energy_eV": {"r²SCAN": 690.41, "HSE06": 690.42, "PBEsol": 690.29}, "shifts": [{"from": "free WF6's F bonded to W", "eV": {"r²SCAN": -2.98, "HSE06": -3.03, "PBEsol": -3.05}, "initial-state_part_in_r²SCAN_eV": -1.7, "final-state_part_in_r²SCAN_eV": -1.28}], "in_r²SCAN": {"bader_charge_without_and_with_the_hole_e": [-0.68, 0.0], "species'_gain_of_bader_electrons_with_the_hole": 0.21, "correction_for_the_hole's_images_already_included_eV": 1.98}}, {"line": "F 1s", "atom": "F3", "which_is": "F in F5W, bonded to W", "atoms_like_it_with_itself": 1, "bond_lengths_ang": {"W": [1.89]}, "height_over_the_clean_face's_outermost_heavy_atom_ang": 2.7, "doubt": "Its energy was slow to settle, probably as electrons drifted into a level that the hole pulls down. So every functional's value may include some or all of that transfer, and a measured line may be split, or lie higher. ", "binding_energy_eV": {"r²SCAN": 689.59, "HSE06": 689.67, "PBEsol": 689.54}, "shifts": [{"from": "free WF6's F bonded to W", "eV": {"r²SCAN": -3.8, "HSE06": -3.78, "PBEsol": -3.8}, "initial-state_part_in_r²SCAN_eV": -2.64, "final-state_part_in_r²SCAN_eV": -1.16}], "in_r²SCAN": {"bader_charge_without_and_with_the_hole_e": [-0.63, 0.04], "species'_gain_of_bader_electrons_with_the_hole": 0.33, "correction_for_the_hole's_images_already_included_eV": 2.14}}, {"line": "F 1s", "atom": "F4", "which_is": "F in F5W, bonded to W", "atoms_like_it_with_itself": 2, "bond_lengths_ang": {"W": [1.84]}, "height_over_the_clean_face's_outermost_heavy_atom_ang": 3.0, "doubt": "Its energy was slow to settle, probably as electrons drifted into a level that the hole pulls down. So every functional's value may include some or all of that transfer, and a measured line may be split, or lie higher. ", "binding_energy_eV": {"r²SCAN": 690.65, "HSE06": 690.8, "PBEsol": 690.61}, "shifts": [{"from": "free WF6's F bonded to W", "eV": {"r²SCAN": -2.75, "HSE06": -2.65, "PBEsol": -2.73}, "initial-state_part_in_r²SCAN_eV": -1.43, "final-state_part_in_r²SCAN_eV": -1.32}], "in_r²SCAN": {"bader_charge_without_and_with_the_hole_e": [-0.59, 0.06], "species'_gain_of_bader_electrons_with_the_hole": 0.36, "correction_for_the_hole's_images_already_included_eV": 2.11}}, {"line": "In 3d5/2", "atom": "In5", "which_is": "surface In bonded to 5 O, and to F of the species", "atoms_like_it_with_itself": 2, "bond_lengths_ang": {"O": [2.1, 2.14, 2.16, 2.17, 2.29], "species F": [2.33]}, "height_over_the_clean_face's_outermost_heavy_atom_ang": -1.4, "binding_energy_eV": {"r²SCAN": 448.59, "HSE06": 448.62, "PBEsol": 448.51}, "shifts": [{"from": "the substrate's own line", "eV": {"r²SCAN": 0.34, "HSE06": 0.36, "PBEsol": 0.32}, "initial-state_part_in_r²SCAN_eV": 0.24, "final-state_part_in_r²SCAN_eV": 0.1}], "in_r²SCAN": {"bader_charge_without_and_with_the_hole_e": [1.95, 2.39], "range_of_the_like_atoms'_initial-state_shifts_from_this_one_eV": [0.0, 0.12], "correction_for_the_hole's_images_already_included_eV": 1.72}}, {"line": "O 1s", "atom": "O6", "which_is": "surface O bonded to In, and to W of the species", "atoms_like_it_with_itself": 1, "bond_lengths_ang": {"In": [2.25], "species W": [1.75]}, "height_over_the_clean_face's_outermost_heavy_atom_ang": 0.6, "doubt": "Its energy was slow to settle, probably as electrons drifted into a level that the hole pulls down. So every functional's value may include some or all of that transfer, and a measured line may be split, or lie higher. ", "binding_energy_eV": {"r²SCAN": 536.28, "HSE06": 536.44, "PBEsol": 536.26}, "shifts": [{"from": "the substrate's own line", "eV": {"r²SCAN": 2.41, "HSE06": 2.62, "PBEsol": 2.2}, "initial-state_part_in_r²SCAN_eV": 1.92, "final-state_part_in_r²SCAN_eV": 0.49}], "in_r²SCAN": {"bader_charge_without_and_with_the_hole_e": [-0.98, -0.63], "correction_for_the_hole's_images_already_included_eV": 2.01}}], "agreement_of_the_functionals": {"shifts_whose_sign_they_agree_on": 6, "shifts_whose_sign_they_disagree_on": 0, "their_mean_span": "0.14 eV, or 5% of the shifts' mean size"}, "clean_face's_top_atoms'_binding_energies_in_r²SCAN_eV": ["O bonded to H and 2 In, 0.0 Å deep: 535.39", "In bonded to 6 O, 1.2 Å deep: 448.66", "O bonded to H and 3 In, 0.3 Å deep: 536.43", "O bonded to 3 In, 0.8 Å deep: 533.67", "In bonded to 5 O, 1.3 Å deep: 448.44", "O bonded to 4 In, 2.2 Å deep: 533.57", "O bonded to 4 In, 1.9 Å deep: 534.00", "In bonded to 5 O, 1.7 Å deep: 448.78"], "structure": {"about": "In Å, with z along the outward normal. The atoms with lines are numbered, and the rest of the species and the slab's nearest atoms follow.", "cell_ang": [[14.324, 0.0, 0.0], [-7.162, 12.405, 0.0], [0.0, 0.0, 23.0]], "atoms": ["W1 0.00 0.00 0.00", "F2 -1.45 0.79 -0.98", "F3 -1.40 -0.89 0.91", "F4 -0.07 1.35 1.25", "In5 -1.94 1.33 -3.20", "O6 1.11 0.78 -1.10", "F -0.14 -1.52 -1.18", "F 1.26 -0.92 0.98", "O -3.78 0.45 -2.70", "O 0.01 1.99 -3.78", "O -2.19 1.33 -5.35", "O -2.05 3.41 -2.58", "In 1.93 1.47 -3.08", "O -1.54 -0.88 -3.65", "In 0.20 -2.04 -3.45", "H 3.65 0.22 -1.14", "O 3.68 0.29 -2.10", "O 1.93 -3.01 -2.73", "O 1.72 -0.47 -3.94", "O 1.87 3.55 -2.50", "In -3.68 -1.47 -3.50", "In -0.29 2.44 -5.90", "In -0.10 4.20 -2.96", "In -1.62 -0.66 -5.98"]}, "run_times": ["the ground state of a slab in VASP, in PBEsol and then r²SCAN and then HSE06, with its answer to a field (143 atoms): 5,498 s on 16 vCPUs (Intel Xeon).", "a core hole of a slab in VASP, in PBEsol and then r²SCAN and then HSE06, 6 runs (143 atoms): 3,491 to 5,452 s each on 16 vCPUs (AMD EPYC, Intel Xeon)."]}